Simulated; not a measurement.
{"title": "HCl turning NH₂ into NH₃, on GaN(0001), with NH₂ on three in four of the top Ga atoms and NH₃ on the rest", "sort": "an anion's removal by an acid", "process": "chemical etching, by neutral molecules or atoms in a vacuum, with no ions, light or solvent", "equation": "*Ga + *NH₂ + HCl(g) → *Ga–Cl + NH₃(g)", "notation": "A star marks an atom that is bound to the rest of the solid, a dot a dangling bond, and (g) one molecule or atom in the gas.", "surface": "GaN(0001), with NH₂ on three in four of the top Ga atoms and NH₃ on the rest.", "molecules": ["HCl, hydrogen chloride"], "series": [{"series": "A molecule parts over two of the surface's atoms (the proton's relay: none; the surface: GaN(0001), with NH₂ on three in four of the top Ga atoms and NH₃ on the rest; the atoms to which its halves are drawn: Ga and NH₂)", "what_changes": "the etchant", "here": "HCl"}, {"series": "A molecule parts over two of the surface's atoms (the etchant: HCl; the surface: GaN(0001), with NH₂ on three in four of the top Ga atoms and NH₃ on the rest; the atoms to which its halves are drawn: Ga and NH₂)", "what_changes": "the proton's relay", "here": "none"}, {"series": "A molecule parts over two of the surface's atoms (the etchant: HCl; the proton's relay: none; the atoms to which its halves are drawn: a cation and NH₂)", "what_changes": "the surface and its site", "here": "GaN(0001), with NH₂ on three in four of the top Ga atoms and NH₃ on the rest; Ga and NH₂"}], "method": {"slab": "The slab was cut from the bulk crystal, with 4 bilayers, and H on three in four of the back's N atoms, which fills its bands. The lowest 2 bilayers and those H are held. The best arrangements from annealing with the learned potential PET-MAD-S were at most 0.01 eV lower in DFT. For this record DFT relaxed all but the 57 held atoms of the slab's 144 (Ga₄₈N₆₀H₃₆), in a periodic cell of 11.01 by 11.01 Å at 120° (1.05 nm²) that is 27.5 Å high.", "dft": "Plane-wave PAW DFT, with a cutoff of 510 eV (around which the plane waves fade out), a 2×2 mesh of k-points shifted from Γ by 0.5 and 0.5 of a step, Gaussian smearing of 0.01 eV and a dipole correction. Each gas is one molecule in a box, at the same cutoff. Structures were converged on r²SCAN+rVV10's own forces, to 0.03 eV/Å unless a doubt says otherwise, by our optimiser, in which a learned potential only chooses the next point. Each energy is then a single point with a search for lower electronic states, magnetic ones included. The values in HSE06-D3(BJ), rev-vdW-DF2, RPBE and ωB97M-V are such single points on r²SCAN+rVV10's structures, and not those methods' own minima or saddles. RPBE has no dispersion term, so can put a state that dispersion binds, as it does a large adsorbed molecule, far too high.", "search": "Paths were searched with the potential PET-MAD (PET-MAD-S 1.6, learned from r²SCAN without spin), with D3(BJ) added. From 5 choices of reacting atoms it relaxed 176 poses with the bonds half made, tried to climb from 36 of them to saddles, and drove the bonds from 16 other starts, and found 32 paths, repeats included. The choices were of these sorts: over two bonded atoms; over two atoms that aren't bonded. 4 of the lowest paths were then tried in DFT. The record gives one that runs downhill from the gas if there is one, and otherwise the lowest, preferring those without side reactions. Each saddle has a negative curvature in DFT, and was followed down on both sides. A lower path, or another reaction altogether, may exist. Any barrier between the gas and the path's start wasn't searched for in DFT. Beside those counts, a second search from 39 new starts, with another learned potential, offered DFT one further path. The lowest product was also sought by a second search, from new starts. DFT also relaxed an adsorbed form that an earlier search had met on this surface, for this step or another. That gave the adsorbed complex.", "zero_point_terms": "They are harmonic, from the vibrations of 17 atoms at and around the reacting bonds, with all the others held.", "warnings": "The optimiser's points go through the program's interface for dynamics, which can warn of a trajectory's energy whenever the search jumps to an unrelated structure. A real change of electronic state at a given structure shows against its single point, and is then listed as a doubt."}, "known_errors": ["This sort of step hasn't been checked against measurements. Where 17 saddles from the same search were set against experiments, mostly for small molecules on silicon and metals, r²SCAN+rVV10's energy from the gas was off by 0.38 eV on average (70% of their mean size), and too low in 16.", "In a random 44 steps with a whole barrier, a harder search from another seed moved that by a mean 0.04 eV (3%), and lowered no highest saddle by over 0.05 eV, but in two it found only a barrier 0.3 or 0.5 eV (5 or 48%) higher. Of eight with a partial or stray path, it lowered one by 1.05 eV (75% of those barriers' mean). Of 11 with no barrier, it gave a saddle in one. ", "Energies are electronic ones, extrapolated to no smearing, with no zero-point, thermal or entropy terms and no spin–orbit coupling. They hold for this slab and coverage, and the slab's size wasn't varied for this case."], "doubts": ["The slab is undoped, so the field of the crystal's spontaneous polarisation isn't screened by carriers.", "Some of these results are doubtful; see the notes after them."], "reacting_bonds": {"mechanism_searched": "The molecule's Cl goes to Ga. Its H goes to NH₂, which leaves as NH₃.", "site_and_mechanism": "over two atoms that aren't bonded", "bonds_to_form": ["Ga86–Cl145", "N113–H146"], "bonds_to_break": ["Cl145–H146"], "bonds_free_to_break_or_stay": ["N113–Ga87"]}, "outcome": "One saddle was found on the path.", "values": [{"quantity": "barrier, for a later part of the step", "definition": "The energy of the saddle less that of the adsorbed complex. The path itself starts 0.28 eV above the latter, and no barrier between those two was calculated.", "eV": {"r²SCAN+rVV10": 1.46, "HSE06-D3(BJ)": 1.52, "rev-vdW-DF2": 1.37, "RPBE": 1.39, "ωB97M-V": 1.45}, "agreement": "The slab's 4 methods with dispersion span 0.15 eV, or 10% of r²SCAN+rVV10's value.", "zero_point_term_to_add_eV": {"r²SCAN+rVV10": 0.0}}, {"quantity": "saddle's energy from the gas, for a later part of the step", "definition": "The energy of the saddle less that of the reactants apart. It's negative where the saddle lies below the gas's level.", "eV": {"r²SCAN+rVV10": 0.29, "HSE06-D3(BJ)": 0.28, "rev-vdW-DF2": 0.3, "RPBE": 0.71, "ωB97M-V": 0.42}, "agreement": "The slab's 4 methods with dispersion agree on the sign, and span 0.14 eV, or 48% of r²SCAN+rVV10's value. RPBE, without dispersion, has the same sign as r²SCAN+rVV10.", "zero_point_term_to_add_eV": {"r²SCAN+rVV10": 0.21}}, {"quantity": "reverse barrier, for a part of the step", "definition": "The energy of the saddle less that of the path's end.", "eV": {"r²SCAN+rVV10": 1.09, "HSE06-D3(BJ)": 1.1, "rev-vdW-DF2": 1.02, "RPBE": 1.15, "ωB97M-V": 1.19}, "agreement": "The slab's 4 methods with dispersion span 0.17 eV, or 16% of r²SCAN+rVV10's value.", "zero_point_term_to_add_eV": {"r²SCAN+rVV10": 0.03}}, {"quantity": "largest rise", "definition": "Each method's own largest rise from one state to a later one, between the reactants and the products, among the states that it calculated. In r²SCAN+rVV10 it's from the adsorbed complex to the products apart.", "eV": null, "withheld_because": ["The path frees another molecule than the named one, so the surface after the step has lost both."]}, {"quantity": "adsorption energy", "definition": "The energy of the adsorbed complex less that of the reactants apart. It's negative where the gas binds, and includes a proton's move to a base. Only places near the reacting sites were searched.", "eV": {"r²SCAN+rVV10": -1.18, "HSE06-D3(BJ)": -1.24, "rev-vdW-DF2": -1.07, "RPBE": -0.68, "ωB97M-V": -1.03}, "agreement": "The slab's 4 methods with dispersion agree on the sign, and span 0.21 eV, or 18% of r²SCAN+rVV10's value. RPBE, without dispersion, has the same sign as r²SCAN+rVV10.", "zero_point_term_to_add_eV": {"r²SCAN+rVV10": 0.21}}, {"quantity": "reaction energy", "definition": "The energy of the products apart less that of the reactants apart. It's negative where the step releases energy. The surface after was relaxed from this path's end, and may not be in its lowest form.", "eV": null, "withheld_because": ["The path frees another molecule than the named one, so the surface after the step has lost both."]}, {"quantity": "reaction energy to the lowest product found", "definition": "The same equation's energy, to the lowest product of a separate search over sites and conformers, which a learned potential proposed and DFT relaxed. No path to that product was calculated. This case's series take this value. Its route or site: over two bonded atoms. In it Ga86 is bonded to N77, N73, N74 and Cl145; Cl145 is bonded to Ga86.", "eV": {"r²SCAN+rVV10": -1.33, "HSE06-D3(BJ)": -1.39, "rev-vdW-DF2": -1.29, "RPBE": -1.27, "ωB97M-V": -1.34}, "agreement": "The slab's 4 methods with dispersion agree on the sign, and span 0.10 eV, or 8% of r²SCAN+rVV10's value. RPBE, without dispersion, has the same sign as r²SCAN+rVV10."}, {"quantity": "reaction energy before anything leaves", "definition": "The energy of the path's end less that of the reactants apart.", "eV": {"r²SCAN+rVV10": -0.8, "HSE06-D3(BJ)": -0.82, "rev-vdW-DF2": -0.72, "RPBE": -0.44, "ωB97M-V": -0.77}, "agreement": "The slab's 4 methods with dispersion agree on the sign, and span 0.10 eV, or 12% of r²SCAN+rVV10's value. RPBE, without dispersion, has the same sign as r²SCAN+rVV10.", "zero_point_term_to_add_eV": {"r²SCAN+rVV10": 0.18}}, {"quantity": "desorption energy of what leaves", "definition": "The energy of the products apart less that of the path's end. It includes the surface's relaxation afterwards, and no barrier to it was searched for.", "eV": null, "withheld_because": ["The path frees another molecule than the named one, so the surface after the step has lost both."]}], "notes": ["In the adsorbed complex a proton is already shared or has passed to a base, and no other bond has changed. That is the lowest state found before the highest saddle.", "Where two minima follow each other on the path, the saddle between them wasn't located. They can differ in conformation or in bonding.", "The first search's path had its top at +0.29 eV from the reactants apart in r²SCAN+rVV10, and a saddle at which none of the step's bonds was clearly changing. So the search was repeated from another seed. That gave a path whose saddles and end reach +0.29 eV. It was less sound or not clearly better, so this record gives the first.", "No rate is given, since the barrier or the vibrations that were calculated don't support one."], "states": {"about": "All of these are r²SCAN+rVV10's, unless a key names another method. An atom's number is its place in the cell, and a bonded neighbour is any atom within about 1.3 times the sum of the covalent radii, which at a saddle can be a mere contact. Energies count from the surface before the step, with any arriving gas far away. An imaginary wavenumber is from DFT's curvature along a direction that the optimiser's model gave, so its size is a lower limit. Stiff vibrations are the harmonic ones above 1300 cm⁻¹, of the atoms around the reacting bonds alone. A slab's gap and edges are those of the whole thin slab at its k-points, surface states and underside included, so they aren't the material's own. Those points omit Γ, so they can overstate even the slab's gap, and serve only to compare states. Where a molecule has no bound empty level, its LUMO is a state of its box. The dipole is the whole cell's, and is positive where its positive end is on top.", "in_order": [{"state": "the surface before the step", "is": "a minimum", "lengths_Å": {"N113–Ga87": 1.91}, "stiff_vibrations_per_cm": [1415, 1525, 1536, 3062, 3480, 3484, 3578, 3580], "bonded_neighbours_Å": {"Ga86": "N110 1.91, N77 1.94, N73 1.95, N74 1.96", "Ga87": "N113 1.91, N75 1.94, N74 1.95, N83 1.96", "N113": "H114 1.01, H115 1.01, Ga87 1.91"}, "bader_charges_e": {"Ga86": 1.69, "Ga87": 1.69, "N113": -1.29}, "gap_eV": {"r²SCAN+rVV10": 3.07, "HSE06-D3(BJ)": 3.78}, "band_edges_from_the_vacuum_eV": {"r²SCAN+rVV10": {"highest_filled": -5.35, "lowest_empty": -2.28}, "HSE06-D3(BJ)": {"highest_filled": -5.89, "lowest_empty": -2.11}}, "dipole_e_Å": -0.53}, {"state": "the arriving gas", "is": "a molecule of HCl", "lengths_Å": {"Cl145–H146": 1.28}, "stiff_vibrations_per_cm": [2972], "bonded_neighbours_Å": {"Cl145": "H146 1.28", "H146": "Cl145 1.28"}, "bader_charges_e": {"Cl145": -0.29, "H146": 0.29}, "homo_lumo_gap_eV": {"r²SCAN+rVV10": 7.77, "HSE06-D3(BJ)": 8.29}}, {"state": "the adsorbed complex", "is": "a minimum off the path, the lowest that was found before the step's heavy atoms react, which may lie at another site", "energy_eV": -1.18, "lengths_Å": {"Cl145–H146": 1.97, "H146–N113": 1.05, "Cl145–H125": 2.02}, "bonded_neighbours_Å": {"N113": "H114 1.03, H115 1.03, H146 1.05, Ga87 1.98", "H125": "N122 1.04", "Cl145": "none", "H146": "N113 1.05"}, "bader_charges_e": {"N113": -1.29, "H125": 0.47, "Cl145": -0.77, "H146": 0.47, "sum over the atoms from the gas": -0.3}, "gap_eV": {"r²SCAN+rVV10": 2.89, "HSE06-D3(BJ)": 3.62}, "dipole_e_Å": -1.38}, {"state": "the path's start", "is": "a minimum", "energy_eV": -0.9, "lengths_Å": {"Ga86–Cl145": 4.63, "N113–H146": 1.06, "Cl145–H146": 3.11, "N113–Ga87": 1.97}}, {"state": "the saddle", "is": "a saddle", "energy_eV": 0.29, "lengths_Å": {"Ga86–Cl145": 3.88, "N113–H146": 1.05, "Cl145–H146": 3.46, "N113–Ga87": 1.99}, "angles_deg": {"H146–Cl145–Ga86": 76, "Cl145–H146–N113": 61, "Ga87–N113–H146": 104}, "imaginary_wavenumber_per_cm": 149, "bonded_neighbours_Å": {"Ga86": "N77 1.93, N73 1.94, N110 1.95, N74 1.96", "Ga87": "N83 1.92, N75 1.93, N74 1.94, N113 1.99", "N113": "H115 1.01, H114 1.04, H146 1.05, Ga87 1.99", "Cl145": "none", "H146": "N113 1.05"}, "bader_charges_e": {"Ga86": 1.66, "Ga87": 1.69, "N113": -1.27, "Cl145": -0.8, "H146": 0.47}, "gap_eV": {"r²SCAN+rVV10": 3.01, "HSE06-D3(BJ)": 3.74}, "dipole_e_Å": -1.02, "other_bonds_since_the_reactants": "Ga85–N110 formed, and Ga85–N106 parted"}, {"state": "intermediate 1", "is": "a minimum", "energy_eV": -0.09, "lengths_Å": {"Ga86–Cl145": 3.36, "N113–H146": 1.06, "Cl145–H146": 3.54, "N113–Ga87": 1.98}, "other_bonds_since_the_reactants": "Ga85–N110 formed, and Ga85–N106 parted"}, {"state": "the path's end", "is": "a minimum", "energy_eV": -0.8, "lengths_Å": {"Ga86–Cl145": 2.3, "N113–H146": 1.05, "Cl145–H146": 3.52, "N113–Ga87": 1.99}, "bonded_neighbours_Å": {"Ga86": "N73 1.91, N77 1.92, N74 1.94, Cl145 2.30", "Ga87": "N83 1.92, N75 1.92, N74 1.93, N113 1.99", "N113": "H114 1.01, H115 1.04, H146 1.05, Ga87 1.99", "Cl145": "Ga86 2.30", "H146": "N113 1.05"}, "bader_charges_e": {"Ga86": 1.66, "Ga87": 1.69, "N113": -1.28, "Cl145": -0.68, "H146": 0.47}, "gap_eV": {"r²SCAN+rVV10": 2.51, "HSE06-D3(BJ)": 3.31}, "dipole_e_Å": -0.41, "other_bonds_since_the_reactants": "Ga85–N110 formed, and Ga85–N106 and Ga86–N110 parted"}, {"state": "the surface after the step", "is": "a minimum", "lengths_Å": {"Ga86–Cl145": 2.24}, "stiff_vibrations_per_cm": [1340, 1561, 3375, 3548, 3582], "bonded_neighbours_Å": {"Ga86": "N73 1.92, N77 1.93, N74 1.96, Cl145 2.24", "Ga87": "N75 1.86, N83 1.88, N74 1.88", "Cl145": "Ga86 2.24"}, "bader_charges_e": {"Ga86": 1.67, "Ga87": 1.59, "Cl145": -0.67}, "gap_eV": {"r²SCAN+rVV10": 2.25, "HSE06-D3(BJ)": 3.08}, "band_edges_from_the_vacuum_eV": {"r²SCAN+rVV10": {"highest_filled": -4.83, "lowest_empty": -2.57}, "HSE06-D3(BJ)": {"highest_filled": -5.48, "lowest_empty": -2.4}}, "dipole_e_Å": -0.68, "other_bonds_since_the_reactants": "Ga85–N110 formed, and Ga85–N106 and Ga86–N110 parted"}, {"state": "the leaving gas", "is": "a molecule of NH₃", "lengths_Å": {"N113–H146": 1.01}, "stiff_vibrations_per_cm": [1669, 1669, 3474, 3591, 3592], "bonded_neighbours_Å": {"N113": "H114 1.01, H146 1.01, H115 1.01", "H146": "N113 1.01"}, "bader_charges_e": {"N113": -1.05, "H146": 0.35}, "homo_lumo_gap_eV": {"r²SCAN+rVV10": 6.23, "HSE06-D3(BJ)": 6.76}}]}, "structures": {"about": "Positions in Å of the reacting groups and the atoms that hold them, with the vacuum along +z. The minima and saddles are r²SCAN+rVV10's. The slab is periodic in its plane, so two bonded atoms may be printed a cell apart.", "the path's start": "N73 -1.85 6.36 14.72; N74 -1.83 9.52 14.75; N75 -4.58 11.13 14.72; N77 0.92 7.94 14.74; N83 -4.59 7.94 14.73; Ga86 -0.91 7.92 15.41; Ga87 -3.67 9.53 15.30; N110 -0.77 7.73 17.28; N113 -3.78 9.73 17.26; H114 -3.11 9.35 17.98; H115 -4.71 9.52 17.61; Cl145 -2.12 9.31 19.66; H146 -3.67 10.77 17.39", "the saddle": "N73 -1.93 6.32 14.58; N74 -1.80 9.48 14.79; N75 -4.58 11.12 14.74; N77 0.94 7.93 14.72; N83 -4.59 7.96 14.72; Ga86 -0.90 7.81 15.28; Ga87 -3.66 9.53 15.32; N110 -0.76 6.60 16.79; N113 -3.62 9.69 17.30; H114 -2.84 9.24 17.82; H115 -4.49 9.39 17.73; Cl145 -1.30 8.64 19.05; H146 -3.57 10.72 17.47", "the path's end": "N73 -1.84 6.35 14.74; N74 -1.84 9.54 14.75; N75 -4.60 11.13 14.73; N77 0.91 7.94 14.75; N83 -4.58 7.94 14.72; Ga86 -0.92 7.93 15.32; Ga87 -3.69 9.54 15.29; N110 -0.93 4.82 17.30; N113 -3.81 9.72 17.27; H114 -3.35 9.01 17.83; H115 -4.81 9.84 17.51; Cl145 -1.02 8.13 17.60; H146 -3.44 10.69 17.46"}, "notes_on_the_results": {"doubts": ["On the surface after the step, a further molecule has come loose.", "At the path's start Cl145–H146 parted already. No saddle was located for that, and one may lie higher.", "At the saddle none of the step's own bonds is clearly forming or breaking: each is either well beyond a bond's length or little changed by the unstable mode, in which H108 moves most. So it's either a very loose saddle or that of another motion on the way, such as a group's turning. Values that rest on it are this path's, and a better path may lie lower."]}, "run_times": ["search for the step's paths with the learned potential PET-MAD and D3(BJ), 2 runs (146 atoms): 6,953 to 7,039 s each on 16 vCPUs (AMD EPYC).", "starts for a second search with the learned potential PET-MAD and D3(BJ), 2 runs (146 atoms): 443 to 633 s each on 8 vCPUs (AMD EPYC, Intel Xeon).", "searches for saddles and their ends with a learned potential, and not DFT, 2 runs (146 atoms): 91 to 110 s each on one shared H100.", "single points on a second search's paths with the learned potential PET-MAD and D3(BJ), 2 runs (146 atoms): 99 to 112 s each on 4 vCPUs (AMD EPYC).", "r²SCAN+rVV10 relaxation, with the learned potential PET-MAD choosing the steps, 9 runs (142 to 146 atoms): 50 to 425 s each on 16 vCPUs (AMD EPYC, AMD EPYC 9755, Intel Xeon).", "r²SCAN+rVV10 single point, with a search for lower electronic states, 17 runs (142 to 146 atoms): 105 to 685 s each on 16 vCPUs (AMD EPYC, Intel Xeon).", "r²SCAN+rVV10 relaxation of a molecule in the DFT code, with the learned potential PET-MAD choosing the steps, 4 runs (2 to 4 atoms): 11 to 41 s each on 8 vCPUs (AMD EPYC, Intel Xeon).", "r²SCAN+rVV10 single point of a molecule in the DFT code, with a search for lower electronic states, 4 runs (2 to 4 atoms): 14 to 45 s each on 8 vCPUs (AMD EPYC, AMD EPYC 9755, Intel Xeon).", "r²SCAN+rVV10 search for saddles and their ends in the DFT code, with the learned potential PET-MAD choosing the steps, 2 runs (146 atoms): 2,121 to 3,992 s each on 16 vCPUs (AMD EPYC, Intel Xeon).", "search for the lowest product with the learned potential PET-MAD and D3(BJ) (146 atoms): 413 s on 16 vCPUs (AMD EPYC).", "first guesses at the step's saddles with the learned potential PET-MAD and D3(BJ) (146 atoms): 640 s on 16 vCPUs (AMD EPYC).", "relaxations with a learned potential, and not DFT (142 atoms): 44 s on one shared H100.", "relaxations with the learned potential PET-MAD and D3(BJ) (142 atoms): 72 s on 8 vCPUs (Intel Xeon).", "rev-vdW-DF2 single point, with a search for lower electronic states, 2 runs (142 to 144 atoms): 117 to 188 s each on 16 vCPUs (Intel Xeon).", "RPBE single point, with a search for lower electronic states, 2 runs (142 to 144 atoms): 82 to 104 s each on 16 vCPUs (Intel Xeon).", "HSE06-D3(BJ) single point, with a search for lower electronic states, 2 runs (142 to 144 atoms): 692 to 708 s each on 16 vCPUs (AMD EPYC).", "ωB97M-V single point, with a search for lower electronic states, 2 runs (142 to 144 atoms): 2,540 to 5,921 s each on 16 vCPUs (AMD EPYC, Intel Xeon).", "rev-vdW-DF2 single point of a molecule in the DFT code, with a search for lower electronic states, 2 runs (2 to 4 atoms): 8 to 12 s each on 8 vCPUs (AMD EPYC).", "RPBE single point of a molecule in the DFT code, with a search for lower electronic states, 2 runs (2 to 4 atoms): 5 to 9 s each on 8 vCPUs (AMD EPYC).", "HSE06-D3(BJ) single point of a molecule in the DFT code, with a search for lower electronic states, 2 runs (2 to 4 atoms): 11 to 14 s each on 8 vCPUs (AMD EPYC).", "ωB97M-V single point of a molecule in the DFT code, with a search for lower electronic states, 2 runs (2 to 4 atoms): 29 to 59 s each on 8 vCPUs (AMD EPYC, Intel Xeon).", "rev-vdW-DF2 single points on 4 structures in the DFT code, with a search for lower electronic states, 2 runs (146 atoms): 490 to 637 s each on 16 vCPUs (AMD EPYC, AMD EPYC 9755).", "RPBE single points on 4 structures in the DFT code, with a search for lower electronic states, 2 runs (146 atoms): 380 to 935 s each on 16 vCPUs (AMD EPYC, AMD EPYC 9755).", "HSE06-D3(BJ) single points on 4 structures in the DFT code, with a search for lower electronic states, 2 runs (146 atoms): 86 to 119 s each on one H100.", "ωB97M-V single points on 4 structures in the DFT code, with a search for lower electronic states, 2 runs (146 atoms): 221 to 263 s each on one H100.", "r²SCAN+rVV10 force constants by finite differences in the DFT code, 8 runs (142 to 146 atoms): 1,015 to 3,021 s each on 16 vCPUs (AMD EPYC, AMD EPYC 9755).", "r²SCAN+rVV10 force constants by finite differences in the DFT code, 2 runs (2 to 4 atoms): 21 to 50 s each on 8 vCPUs (AMD EPYC)."]}